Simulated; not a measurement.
{"formula": "SiC", "space_group": "F-43m", "property": "point defect", "of": {"defect": "Fe on Si's site"}, "method": {"name": "HSE06 supercell at one k-point, with the atoms relaxed from where r²SCAN left them after a search in PBEsol, and corrected for its size, with r²SCAN's changes of energy in a larger supercell of 144 atoms", "program": "VASP 6.6.1, with our DFT code for the band gap and the permittivities, and pydefect 0.10.1 for the correction", "known_error": "Twelve levels of V to Ni in five semiconductors, none an oxide or halide, lay 0.2 eV too near the valence band on average and up to 0.75; those tests had no larger supercell and no relaxation in the hybrid. This method failed a later check on 3d metals on a host atom's site, though it would have passed without the cases in Ge. It missed 10 of 29 measured levels, and we allowed at most a fifth. With each missed one put at a band edge, it was off by 22% of the gap on average, and a guess of mid-gap by 22%. That leaves out 16 more, which it hadn't settled or hadn't been run for. Of the 14 in hosts other than Ge it missed 1, and was off by 9%, against that guess's 22%."}, "notes": ["Only the nearest neighbours are listed, so longer bonds may be left out.", "The remaining notes are on the crystal's structure and ground state.", "The gap in r²SCAN is typically 20 to 30% too narrow, by our tests."], "caution": "Some of these results are doubtful; see the notes after them.", "structure": {"cell": {"a": 4.356}, "sites": [["Si", "4a", 0, 0, 0], ["C", "4c", 0.25, 0.25, 0.25]], "relaxed_in": "r²SCAN", "starting_structure": "a measured one from the Crystallography Open Database"}, "values": {"host_band_gap_eV": 2.23, "stable_charges": null, "transition_levels": [{"charges": "+2/+1", "above_valence_band_eV": 0.15, "below_conduction_band_eV": 2.08}, {"charges": "+1/-1", "above_valence_band_eV": null, "below_conduction_band_eV": null}]}, "ground_state": {"method": "r²SCAN", "program": "our DFT code", "energy_above_hull_meV_per_atom": 0, "magnetic_order": "none"}, "notes_on_the_results": {"notes": ["Charges from +2 to −4 were calculated, in a supercell of 72 atoms whose images lie 9.7 Å apart. There, at one mean-value k-point, away from Γ, VASP relaxed 32 defect structures with PBEsol, and then, with r²SCAN, the best at each charge that the defect held. A relaxation stops, often at its first step in the second functional, once it is predicted to gain under 4 meV more in the first or 8 meV in the second, and that gain is counted. One that runs out of steps may have up to 50 meV left. The size correction (after Kumagai and Oba) uses a static permittivity of 9.8.", "VASP then relaxed the perfect cell and seven of the defect's structures in HSE06, on the same lattice. The perfect cell's atoms hardly moved. The valence-band top is the perfect cell's highest level, moved by r²SCAN's step from its k-point to the true top, and the gap of 2.2 eV is HSE06's by our DFT code.", "At a charge of 0 it was run only without spin, between two states that have spin. So a lower state there may have been missed, and the level that skips it isn't settled.", "With r²SCAN, VASP also relaxed the states that are stable or nearly so in a larger supercell, of 144 atoms whose images lie 12.7 Å apart, and corrected them likewise. That changed their energies by −0.17 eV at +2, −0.09 eV at +1, −0.01 eV at 0 and −0.02 eV at −1. HSE06 wasn't run in that cell, and its energies at those charges are given the same changes.", "As the Fermi level rises through the gap, the defect's charge seems to go from +2 to +1, then −1. (+2/+1) lies 0.15 eV above the valence-band top and 2.08 eV below the conduction-band bottom. (+1/−1) isn't settled, and came out 0.79 eV above the valence-band top and 1.44 eV below the conduction-band bottom. It takes more than one electron at once, but there the charge 0 lies 0.02 eV higher, so near that a negative U isn't shown.", "Counting from the valence-band top, the study from r²SCAN's energies, in the same gap, has (+2/+1) at 0.43 eV; (+1/0) at 1.01 eV; (0/−1) at 1.55 eV.", "At a charge of −1, with five unpaired electrons and 89% of the atoms' spin on one Fe, it has 4 C at 2.00 Å, where Si had 4 C at 1.89 Å. At a charge of +1, with one unpaired electron and 73% of the atoms' spin on one Fe, it has 4 C at 1.90 Å, where Si had 4 C at 1.89 Å. At a charge of +2, with two unpaired electrons and 77% of the atoms' spin on one Fe, it has 4 C at 1.92 Å, where Si had 4 C at 1.89 Å.", "In HSE06 some of the charge is in a band at a charge of −3 and −4, so those are left out.", "The defect's own relaxation in HSE06 gained 0.03 eV at +2, 0.03 eV at +1, 0.00 eV at 0, 0.00 eV at −1 and 0.03 eV at −2.", "The following capture's numbers are only for information, and aren't settled, since one of its two states isn't counted as stable. At a charge of +1 the defect can capture an electron from the conduction-band bottom, which frees 1.42 eV. The atoms then move, by 0.4 amu^½ Å in mass-weighted distance, and give 0.20 eV to phonons, so the emission peaks at 1.21 eV. Of that relaxation, 0.11 eV is the correction for the cell's size, mostly for the ions' polarisation beyond it. The motion and its forces are only those within the cell. By the forces that set off that motion, the phonons' mean energy is 82 meV, and so the Huang–Rhys factor is 2.5. That makes the band 0.30 eV wide at half its height in the cold, and 0.32 eV at 300 K. The two states' parabolas cross 1.8 eV up, which is the classical barrier to capture without light. Any error in HSE06's gap passes into these energies. This capture is at the level (+1/0), 0.81 eV above the valence-band top and 1.42 eV below the conduction-band bottom. That isn't among the levels above, since the state at a charge of 0 misses being stable by 0.02 eV where it comes nearest. In that state, it has 4 C at 1.90 Å, where Si had 4 C at 1.89 Å.", "Where Fe has a partly filled d or f shell, its levels are less sure, since its starting structures and spins come from semilocal functionals, and a hybrid too can misplace such a shell. That near the valence-band top, and at so high a charge, (+2/+1) may not lie in the gap at all, given the error of the correction for the cell's size.", "In r²SCAN another spin lay about as low at a charge of +1. The hybrid may not have been run with that spin, so such a charge may be more stable than it seems here.", "This defect has no settled list of stable charges in HSE06, so the functionals aren't compared on those, or on whether it has donor or acceptor levels. The one level that can be compared is (+2/+1): r²SCAN and HSE06 put it 19% and 7% of the way up their gaps, and differ by 12% of the gap. Levels that aren't settled in HSE06 are left out of this comparison, and the functionals may differ more on those. These results aren't independent: the hybrid starts from r²SCAN's structures and spins and tries no other charge, and r²SCAN takes HSE06's band edges. The defect wasn't calculated in DD-RSH-CAM.", "Across a series of dopants on Si's site in this crystal, r²SCAN, HSE06 and DD-RSH-CAM mostly agree on the trend of the levels that all three give as values. Among 16 dopants, 63 pairs of those levels have the same charges and lie at least 5% of the gap apart in some functional, and all three put 58 of these pairs in the same order. That leaves out any level that one of them doesn't settle, on which they may agree less. On whether a dopant can turn positive, negative, both or neither anywhere in the gap, they agree for 14 of the 20 whose stable charges all three give."]}, "run_times": {"this_property": ["Our DFT code, r²SCAN single point (2 atoms, 432 k-points): 3 s on 4 vCPUs (AMD EPYC).", "Our DFT code, HSE06 single point with band energies (2 atoms, 432 k-points, bands at 1 k-point): 4 s on 16 vCPUs (AMD EPYC).", "Our DFT code, r²SCAN single point with band energies (2 atoms, 10×10×10 k-mesh, bands at 4 k-points): 3 s on 4 vCPUs (AMD EPYC).", "Our DFT code, r²SCAN DFPT Γ-point phonons, permittivity and Born charges with their ground state (2 atoms, 432 k-points, further k-points of its own for the field's response): 5 s on 4 vCPUs (AMD EPYC).", "pydefect, finite-size charge corrections, 46 runs: 2 to 3 s each on 4 vCPUs, summing to 1.8 min.", "Its runs, timed or not, include those on the perfect crystal, and the semilocal search for the defect's structures."]}}